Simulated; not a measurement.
{"formula": "BaSrRh2Ge2", "space_group": "P4mm", "property": "optical response and colour of a metal", "method": {"name": "r²SCAN+rVV10", "program": "dft", "known_error": "In our tests on 21 metals, its reflectance near 633 nm missed the measured one by 4 percentage points in the median, but by 19 to 28 in copper, TiN and AuAl₂, and in an earlier test by 38 in VN."}, "notes": ["The spectrum is that of independent particles, without local fields or spin–orbit coupling. The free electrons' damping isn't calculated, but taken as 0.1 eV. The transitions between bands are smeared by 0.1 eV, and their lifetimes, which would smooth peaks and dips, are left out.", "A reflectance is a flat surface's at normal incidence, and the colour is that of its mirror reflection in daylight. They and ε are means over polarisations. The film is free-standing and has that mean ε, and the sunlight is AM1.5G. The sphere is far smaller than the wavelength, and a value for a range is a mean over photon energy. The dip is the lowest clear local minimum from 390 to 750 nm, and its place is only rough.", "Local fields would change ε most for light polarised perpendicular to its layers.", "The lowest plasmon is taken as the first energy at which ε₁ rises through zero with an ε₂ under 2, or under 5 if that zero is sharp. The strongest peak of energy loss can lie far higher. Over 8 eV ε₁ often grazes zero, so the plasmon can be many eV wide, and another zero could have counted. Its energy hasn't been tested against measurement."], "values": {"unscreened_plasma_energy_of_free_electrons_eV": 2.67, "least_unscreened_plasma_energy_over_polarisations_eV": 2.48, "polarisation_of_plasmon_and_onset": "along c", "lowest_plasmon_eV": 9.41, "interband_onset_eV": null, "reflectance_percent": {"450 nm": 34, "550 nm": 39, "633 nm": 50, "650 nm": 52}, "permittivity_at_633_nm": {"ε1": -1.3, "ε2": 13}, "dip_in_reflectance": {"wavelength_nm": 480, "reflectance_percent": 31}, "interband_ε2": {"0.5 eV": 30, "0.75 eV": 21, "1 eV": 25, "1.25 eV": 14, "1.5 eV": 17, "2 eV": 12, "3 eV": 9.4, "5 eV": 4.1}, "plasmonic_quality_−ε1/ε2_at_633_nm": 0.11, "colour_CIELAB": {"L*": 70, "a*": 6, "b*": 10, "C*": 12}, "sunlight_absorbed_by_an_opaque_piece_percent": 53, "daylight_through_a_10_nm_film_percent": 42, "width_of_hyperbolic_range_eV": 0.0, "absorption_of_a_small_sphere_in_water_um2_per_um3": {"400 to 700 nm": 21, "700 to 1350 nm": 7.6}, "mean_interband_ε2_from_800_to_2500_nm": 20}, "structure": {"cell": {"a": 4.155, "c": 9.228}, "sites": [["Ba", "1a", 0, 0, 0], ["Sr", "1b", 0.5, 0.5, 0.3994], ["Rh", "2c", 0.5, 0, 0.684], ["Ge", "1a", 0, 0, 0.5432], ["Ge", "1b", 0.5, 0.5, 0.8244]], "relaxed_in": "r²SCAN+rVV10", "starting_structure": "a calculated one from the Open Quantum Materials Database"}, "ground_state": {"method": "r²SCAN+rVV10", "program": "dft", "energy_above_hull_meV_per_atom": 2, "magnetic_order": "none"}, "notes_on_the_results": {"notes": ["The free electrons' plasma energy is 2.67 eV (2.5 across c and 3.0 along c). The plasmon is given for light polarised along c, where the crystal conducts best. That polarisation's ε₁ first rises through zero at 1.33 eV, but with an ε₂ of 11 that is too damped to count as a plasmon. The lowest zero that is sharp, or has little loss, is the plasmon at 9.41 eV.", "Up to 8 eV, the mean ε₂ of the transitions between bands has a local peak of 11 at 3.2 eV. For light polarised along c, the ε₂ of the transitions between bands is already over 1 at 0.3 eV, the lowest energy that is looked at, so no onset is given. A clear window, in which it stays under 1 just above the plasmon, is looked for only where the plasmon lies under 5 eV.", "Between 0.5 and 5 eV, a small sphere of it in water absorbs with its most prominent peak at 2.12 eV, where its cross-section for each volume is 25 μm² per μm³ and ε is −1.5 + 4.5i for the polarisation that absorbs most. By 5 eV that cross-section has risen further, to 70. The sphere's plasmon needs ε₁ near −3.5 and a small ε₂.", "From 3.15 eV to 4.86 eV, ε₁ is negative for one polarisation and positive for another, and that is the widest of several such stretches. But to count as hyperbolic it has to be larger in size than ε₂ in both, and no such range is 0.05 eV wide. Within that stretch it comes nearest at 3.76 eV, where ε is −3.5 + 6.7i across c and 3.9 + 4.4i along c."]}, "run_times": {"this_property": ["r²SCAN+rVV10 single point with independent-particle optics (6 atoms, 384 k-points, 65 empty bands): 11 min on 4 vCPUs (AMD EPYC)."]}}